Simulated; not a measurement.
{"formula": "YCuSnSe3", "space_group": "P2_1/m", "property": "effective masses", "method": {"name": "r²SCAN without spin–orbit coupling or phonons, as the bare bands' conductivity masses, averaged over each edge's carriers at 300 K", "program": "The DFT code and BoltzTraP2 26.3.1", "known_error": "In our tests against HSE06 with spin–orbit coupling, r²SCAN's mean masses were 8% off for the electrons of 12 semiconductors and 13% off for the holes of nine, which were mostly too light."}, "notes": ["A carrier's mass is the harmonic mean over directions.", "The distance to the next band is the least at one k-point, among the states within 0.1 eV of the edge.", "Spin–orbit coupling on its heavy atoms can change the masses markedly.", "Coordinates of k are in the reciprocal axes of the conventional cell.", "The remaining notes are on the crystal's structure and ground state.", "r²SCAN puts Cu's and Ag's filled d levels too high, so such a compound's gap is typically 0.6 to 1.1 eV too narrow, and can close."], "caution": "The crystal's structure or ground state is in some doubt; see the notes after the results.", "values": {"electron_mass_mₑ": 0.58, "electron_masses_by_direction_mₑ": {"along b": 0.34, "at 13° from a": 0.68, "at 13° from the normal to the ab plane": 1.2}, "electron_density_of_states_mass_mₑ": 1.2, "effective_density_of_conduction_states_at_300_K_per_cm3": 3.4e+19, "conduction_bottom_at": "near k = (0, 0, 0.17)", "distance_to_the_next_conduction_band_eV": 0.0, "hole_mass_mₑ": 1.9, "hole_masses_by_direction_mₑ": {"along b": 0.83, "at 15° from [101]": 4.8, "at 18° from [10−1]": 6.6}, "hole_density_of_states_mass_mₑ": 4.0, "effective_density_of_valence_states_at_300_K_per_cm3": 2e+20, "valence_top_at": "near k = (0.36, 0.07, −0.45)", "distance_to_the_next_valence_band_eV": 0.1}, "structure": {"cell": {"a": 8.479, "b": 4.022, "c": 8.912, "beta": 103.37}, "sites": [["Y", "2e", 0.1727, 0.25, 0.1702], ["Cu", "2e", 0.578, 0.25, 0.5773], ["Sn", "2e", 0.684, 0.25, 0.2372], ["Se", "2e", 0.0693, 0.25, 0.8363], ["Se", "2e", 0.2763, 0.25, 0.4945], ["Se", "2e", 0.5992, 0.25, 0.8618]], "relaxed_in": "r²SCAN", "starting_structure": "a calculated one from the Open Quantum Materials Database"}, "ground_state": {"method": "r²SCAN", "program": "dft", "energy_above_hull_meV_per_atom": 57, "magnetic_order": "none"}, "notes_on_the_results": {"notes": ["The remaining notes are on the crystal's structure and ground state.", "The crystal's relaxation moved far from the starting structure."]}, "run_times": {"this_property": ["r²SCAN single point with band energies, 6 runs (12 atoms, 36 k-points): from 9 s (bands at 208 k-points) to 23 s (bands at 264 k-points) on 16 vCPUs, summing to 97 s.", "r²SCAN single point with band energies (12 atoms, 36 k-points, bands at 2 k-points): 15 s on 4 vCPUs (Intel Xeon).", "BoltzTraP2, band interpolation and Boltzmann transport (12 atoms, 5 bands, 763 irreducible k-points): 33 s on 4 vCPUs (AMD EPYC).", "Together these used 29 vCPU-minutes."]}}